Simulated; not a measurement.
{"formula": "CuSnTeO6", "space_group": "C2/c", "property": "band gap", "method": {"name": "HSE06, without phonons or spin–orbit coupling, but for the values that name the coupling", "program": "dft", "known_error": "In our tests on nine magnetic oxides of copper, HSE06's gap was always wider than the measured one, by 1.4 eV on average."}, "notes": ["Whether the gap is direct is judged in the zone of the magnetic cell, which is 4 times as large as the crystal's primitive cell and folds its bands.", "Excitations within a partly filled d shell can absorb light far below this gap.", "That is with the moments along c, and is only an estimate, since a magnet's band edges may be other states in the two methods.", "The remaining notes are on the crystal's structure and ground state.", "r²SCAN can choose the wrong magnetic order, or give one to a crystal that really has none."], "caution": "The crystal's structure or ground state is in some doubt; see the notes after the results.", "values": {"band_gap_eV": 3.35, "gap_type": "indirect", "least_direct_gap_eV": 3.49, "band_gap_with_spin_orbit_eV": 3.34, "sizes_of_the_largest_moments_within_atomic_spheres_μB": {"Cu": 0.8}}, "structure": {"cell": {"a": 5.086, "b": 9.291, "c": 9.004, "beta": 90.58}, "sites": [["Cu", "4a", 0, 0, 0], ["Sn", "4e", 0, 0.3067, 0.25], ["Te", "4e", 0, 0.6348, 0.25], ["O", "8f", 0.1587, 0.4816, 0.3661], ["O", "8f", 0.1665, 0.2183, 0.8652], ["O", "8f", 0.1846, 0.1426, 0.3735]], "relaxed_in": "r²SCAN", "starting_structure": "a calculated one from the Alexandria database"}, "ground_state": {"method": "r²SCAN", "program": "dft", "energy_above_hull_meV_per_atom": 82, "band_gap_eV": 1.25, "band_gap_with_spin_orbit_eV": 1.24, "magnetic_order": "antiferromagnetic"}, "notes_on_the_results": {"notes": ["The gap with spin–orbit coupling is HSE06's, less the 0.01 eV that the coupling takes from the gap in r²SCAN on this structure.", "The remaining notes are on the crystal's structure and ground state.", "The crystal's relaxation began in space group P-31c with 18 atoms in the primitive cell, and didn't keep that symmetry.", "Against the structure on which the magnetic orders were first compared, the lowest one's relaxation strains the crystal by up to 2.9% and shifts atoms by up to 0.36 Å."]}, "run_times": {"this_property": ["HSE06 single point with band energies (72 atoms, 4 k-points, bands at 8 k-points, spin-polarised): 2.7 min on 32 vCPUs (AMD EPYC)."]}}